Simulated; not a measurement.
{"formula": "AgSbBr6", "space_group": "P4_2/m", "property": "relaxed structure and formation energy", "method": {"name": "r²SCAN+rVV10", "program": "dft"}, "notes": ["A learned potential took the relaxation's first steps, and DFT finished it. No distortion of lower symmetry was looked for, except any that an order of spins or orbitals brings, so the crystal may be unstable against one.", "The values with spin–orbit coupling rest on a further run, with no atom moved. All the others leave it out.", "The hull is built from a list of measured and predicted phases of these elements, in the same method. Most of those were relaxed by a learned potential and then loosely by DFT, which in a few left the potential's cell as it was.", "In our tests the cohesive energies of 22 transition metals missed by 0.4 eV per atom on average, and a compound carries its elements' errors in proportion.", "A label such as Br1 counts that element's sites, in the structure's order.", "The formation energy is relative to fcc Ag, rhombohedral Sb and solid Br₂.", "Our list of phases has no other structure of this formula, so none was compared.", "r²SCAN+rVV10 puts Cu's and Ag's filled d levels too high, so such a compound's gap is typically 1 to 2 eV too narrow, and can close."], "caution": "Some of these results are doubtful; see the notes after them.", "values": {"formation_energy_eV_per_atom": -0.46, "energy_above_hull_meV_per_atom": 0, "cohesive_energy_eV_per_atom": 2.32, "band_gap_eV": 0.69, "gap_is_direct": true, "least_direct_gap_eV": 0.69, "density_g_per_cm3": 4.97, "volume_Å3_per_atom": 29.61, "magnetic_order": "none", "formation_energy_with_spin_orbit_eV_per_atom": -0.457, "band_gap_with_spin_orbit_eV": 0.68, "least_direct_gap_with_spin_orbit_eV": 0.68, "dimensions_of_bonding": 3, "is_polar": false, "nearest_neighbours_Å": {"Sb–Br": 2.56, "Ag–Br": 2.75}, "neighbours": {"Ag": "8 Br (4 at 2.75 and 4 at 3.50 Å) [distorted AgBr₈ triangular dodecahedron]", "Sb": "6 Br (2 at 2.56 and 4 at 2.60 Å) [SbBr₆ octahedron]", "Br1": "1 Sb at 2.56 Å and 2 Ag at 3.50 Å", "Br2": "1 Sb at 2.60 Å and 1 Ag at 2.75 Å (Sb–Br–Ag 107°)"}, "lowest_mixture_of_other_formulas": [{"formula": "SbBr3", "space_group": "Pnma", "share_of_atoms": 0.5, "formation_energy_eV_per_atom": -0.663, "structure_is_from": "the Materials Project"}, {"formula": "Ag3Br4", "space_group": "C2/m", "share_of_atoms": 0.292, "formation_energy_eV_per_atom": -0.397, "structure_is_by_analogy": true}, {"formula": "Br2", "share_of_atoms": 0.208}], "energy_above_that_mixture_meV_per_atom": -13}, "structure": {"cell": {"a": 6.428, "c": 11.467}, "sites": [["Ag", "2e", 0, 0, 0.25], ["Sb", "2c", 0, 0.5, 0], ["Br", "4j", 0.2485, 0.1893, 0], ["Br", "8k", 0.2269, 0.6732, 0.1608]], "relaxed_in": "r²SCAN+rVV10", "before_relaxation": {"source": "a guess, made by putting other elements into another crystal's structure, and relaxing or resizing it with learned potentials", "space_group": "P4_2/m", "cell": {"a": 6.623, "c": 11.479}, "sites": [["Ag", "2e", 0, 0, 0.25], ["Sb", "2c", 0, 0.5, 0], ["Br", "4j", 0.2509, 0.2083, 0], ["Br", "8k", 0.2121, 0.6806, 0.161]]}}, "notes_on_the_results": {"notes": ["With a gap as narrow as this crystal's, r²SCAN+rVV10 can put the wrong valley lowest, as it does in Ge.", "Through its 8 Br, Ag shares edges with 2 Ag and 4 Sb. Through its 6 Br, Sb shares edges with 4 Ag.", "No lower state came from starting with parallel or opposed spins.", "The band gap is direct, at Γ."], "on_the_method": {"known_error": "On compounds with a large volume per atom in our tests, it missed measured formation enthalpies by 0.06 eV per atom and volumes by 1.7% on average. Its competing phases and elements may have used any of our builds. Put on one zero, their energies agreed within 0.13 meV per atom in nine of ten, but about one magnetic run in fifty ended in another state."}}, "run_times": {"relaxation_and_ground_state": ["The learned potential PET-MAD, first guess at the structure, which DFT may not use (16 atoms): 12 s on 4 vCPUs (Intel Xeon).", "r²SCAN+rVV10 single point, 3 runs (16 atoms): from 12 s (36 k-points, light settings) to 18 s (18 k-points, spin-polarised) on 4 vCPUs (Intel Xeon), summing to 47 s.", "r²SCAN+rVV10 single point, 3 runs (16 atoms): from 4 s (36 k-points, spin-polarised, light settings) to 9 s (96 k-points) on 16 vCPUs, summing to 21 s.", "r²SCAN+rVV10 relaxation (16 atoms, 36 k-points, 6 steps): 10 s on 16 vCPUs (Intel Xeon).", "r²SCAN+rVV10 single point with band energies, 2 runs (16 atoms, 75 k-points): 8 s (bands at 3 k-points) and 13 s (bands at 51 k-points) on 16 vCPUs (Intel Xeon).", "r²SCAN+rVV10+SOC single point with band energies (16 atoms, 36 k-points, bands at 9 k-points): 19 s on 16 vCPUs (Intel Xeon).", "Together these used 23 vCPU-minutes."]}}